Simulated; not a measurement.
{"formula": "HfCu2Au8", "space_group": "C2/m", "property": "plasma frequency and Fermi velocity", "method": {"name": "r²SCAN", "program": "The DFT code and BoltzTraP2 26.3.1", "known_error": "In our tests on 28 metals, its plasma frequencies missed the measured ones by 13% in the median and were mostly too high, most of all in the magnets Fe and FeSn, at 1.7 and 2.6 times the measured."}, "notes": ["BoltzTraP2 interpolated the bands from 338 irreducible k-points. The sums over the Fermi surface are at 300 K, without spin–orbit coupling. The plasma frequency is Drude's, unscreened. All electrons are taken to have one mean free path λ, which isn't calculated. Correlations that make electrons heavier are left out."], "structure": {"cell": {"a": 14.503, "b": 4.085, "c": 6.531, "beta": 108.53}, "sites": [["Hf", "2a", 0, 0, 0], ["Cu", "4i", 0.2771, 0, 0.3599], ["Au", "4i", 0.1046, 0, 0.4619], ["Au", "4i", 0.1813, 0, 0.923], ["Au", "4i", 0.355, 0, 0.7947], ["Au", "4i", 0.4552, 0, 0.2698]], "relaxed_in": "r²SCAN", "starting_structure": "a calculated one from the Alexandria database"}, "values": {"plasma_frequency_eV": 4.14, "rms_fermi_velocity_1e5_m_per_s": 6.76, "resistivity_times_mean_free_path_1e-16_ohm_m2": 20.6, "lowest_plasma_frequency_eV": 3.78, "highest_plasma_frequency_eV": 4.43, "resistivity_times_mean_free_path_along_best_axis_1e-16_ohm_m2": 17.4, "resistivity_times_mean_free_path_along_worst_axis_1e-16_ohm_m2": 24.9}, "ground_state": {"method": "r²SCAN", "program": "dft", "energy_above_hull_meV_per_atom": 25, "magnetic_order": "none"}, "notes_on_the_results": {"notes": ["The plasma frequency is 4.43 eV along b, 4.20 at 7° from [10−1] and 3.78 at 27° from the normal to the ab plane, with a root mean square of 4.14. On their own k-mesh, these sums have 0.24 states per eV and atom at the Fermi level.", "The resistivity times λ is 17.4 × 10⁻¹⁶ Ω m² along b, 20.7 at 18° from a and 24.9 at 18° from the normal to the ab plane, with a harmonic mean of 20.6."]}, "run_times": {"this_property": ["r²SCAN single point with band energies, 3 runs (11 atoms, 240 k-points): from 16 s (bands at 121 k-points) to 27 s (bands at 338 k-points) on 16 vCPUs, summing to 69 s.", "BoltzTraP2, band interpolation and Boltzmann transport, 2 runs (11 atoms, 4 bands): 5 s (121 irreducible k-points) and 7 s (338 irreducible k-points) on 4 vCPUs (AMD EPYC).", "Together these used 19 vCPU-minutes."]}}